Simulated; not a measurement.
{"film": "amorphous In–Ga–Zn oxide (In:Ga:Zn = 5:1:6)", "defect": "an oxygen vacancy", "method": "Plane-wave PAW DFT in VASP 6.6.1, with the potentials In_d, Ga_d_GW, Zn, O and H, at 450 eV, in a periodic amorphous cell of about 72 metal atoms, made self-consistent at the one k-point (¼, ¼, ¼). Each run begins with a rough one in PBEsol, which in a charged cell gives a BRMIX warning, as it starts from neutral atoms. Every run is a single point at a structure that r²SCAN relaxed in our DFT code, in a cell that a learned potential had quenched. A defect's structure is a minimum from a search about one site. It needn't be the lowest there, nor its charge the stable one. The cell has one defect for about 100 O, and a uniform background cancels any charge. Its O are matched to the perfect film's by the least movement, which also names any vacant site, and a distance from the defect is from the nearest of that site and its H. r²SCAN and LAK are meta-GGAs, and HSE06 is a screened hybrid. A shift is a core electron's binding energy, as XPS sees it, less its element's mean in the perfect cell. An initial-state shift has no hole, and is that of the depth of r²SCAN's 1s level, for the metals too. A shift with the hole comes from the cost in total energy of taking an electron from one atom's O 1s, In 3d, Ga 2p or Zn 2p shell and out of the cell, while the valence electrons relax, without spin, and the atoms and the other core electrons are held. That cost less the 1s level's depth is set against its mean over eight O, or two atoms of that metal, drawn at random from the perfect cell, and the difference is added to the initial-state shift. A defect's cell is aligned with the perfect one on the levels of the half of the atoms that lie furthest from the defect. The atoms described are any hydroxyl's O, the nearest metal to any H on metal and, where electrons are trapped, the nearby metal or pair of metals whose spheres gain most s electrons in r²SCAN. Beside an H, those must also match the metals that hold the electrons in our DFT code. If that leaves no O or no metal, the most changed one is added, which is that within 4 Å whose 1s level the defect moves most, up or down. In, Ga and Zn count as bonded to O within 2.65, 2.35 and 2.5 Å, and to H within 2.45, 2.2 and 2.25, and H to O within 1.3.", "film's_making": "The film is modelled by 7 cubic, periodic and stoichiometric cells of 162 atoms, with no surface and no hydrogen of their own. A learned potential cooled each from a melt, at 10 K/ps from 1,900 to 700 K, at no pressure. 1 more of this film's cells was dropped for beginning to crystallise. r²SCAN relaxed the cells to zero pressure, though a cube keeps a shear stress of about 1 GPa, and aged them: it put a vacancy (neutral, and +2) or a proton at each O, or a hydride beside each metal atom, relaxed, undid that and relaxed again, and kept any form that was over 0.04 eV lower with no O–O or metal–metal bond. A wider search can still find lower ones. A sputtered or ALD film isn't made so, and its structure may differ.", "known_errors": "An initial-state shift can have the wrong sign beside a defect: in our first 450 or so defects, r²SCAN's hole added 0.4 to 1.0 eV at a hydroxyl, and took 0.3 to 1.0 eV from a metal with trapped electrons, 0.2 ± 0.1 from a hydride's metal and 0.1 ± 0.2 from an O beside a vacancy. Beside a charged defect that was alone, with no free carriers, the shifts would be roughly 0.2 eV higher for each positive charge and lower for each negative one, which can be 100% of them, and that isn't added. The few drawn atoms leave the zero of the shifts with a hole unsure by about 0.04 eV, or 8% of a shift of 0.5 eV. In five defects' cells, a cutoff of 600 eV or four k-points moved r²SCAN's shifts by at most 0.01 eV, or 2% of their mean size. Between gases, such shifts were within about 5% of those of PySCF with all electrons, though each metal had only two or three gases. No larger cell was tried, and no second code has repeated a film.", "lab_check": "Against hydroxyls' measured O 1s shifts in eight crystalline hydroxides and oxyhydroxides, r²SCAN's were 14% (0.16 eV) off on average, mostly too small, which passes our bar of 25%. LAK's and HSE06's were 12% off. In amorphous InGaZnO₄, ZnGa₂O₄ and ZnAl₂O₄, seven separations of O 1s from a metal's line, less the same in that metal's own oxide, were 92% (0.23 eV) off in r²SCAN, which misses that bar, though the sources themselves scatter by 0.1 to 0.3 eV. The shifts of metal–metal bonds in GaSe and InSe had the right sign and were 33% too small, but are too few for a test. No shift at a vacancy or a hydride was checked.", "series": "XPS shifts: oxygen vacancies in amorphous In–Ga–Zn oxide (In:Ga:Zn = 5:1:6)", "cell": {"name": "cell 2, site 109", "atoms_with_no_defect": "In30 Ga6 Zn36 O90", "side_Å": 12.76, "film's_density_g/cm³": 6.14}, "charge": "+2", "metals_about_the_vacant_site_in_the_perfect_film": "InGaZn2", "atoms_within_4_Å_of_the_defect_or_described_below,_by_their_numbers_in_this_cell,_xyz_in_Å": "the vacant site: 0.00 0.00 0.00; In 29: 2.16 0.40 0.00; Zn 42: -1.48 -0.62 -2.07; O 74: -0.75 -2.16 1.49; O 139: -2.02 1.47 1.23; O 109: -1.74 1.24 -1.80; Zn 68: 0.51 -1.10 2.53; O 115: 2.12 -1.20 1.43; O 116: 1.75 1.36 -1.84; Ga 31: -1.73 2.32 -0.32; Zn 46: -0.44 -2.93 -0.20; O 151: -0.06 3.14 -0.25; O 130: 1.95 2.00 1.51; O 120: 2.76 -1.15 -1.37; O 89: -1.24 -2.55 -1.84; O 141: 0.05 -0.73 -3.40; Zn 52: 0.41 2.74 -2.17; Zn 36: 1.97 -0.19 -3.13; O 110: 0.61 0.30 3.84", "about_this_form": ["This form is a minimum in r²SCAN, but not in HSE06. Relaxing it in HSE06 in our DFT code led to another structure, with a move of 0.5 Å. All values here, HSE06's included, are at r²SCAN's structure."], "atoms": [{"line": "O 1s of atom 115", "is": "the most changed O within 4 Å", "neighbours_(and_how_many_O_each_metal_has)": "Ga at 1.86 Å (4 O), Zn at 1.96 Å (4 O), In at 2.15 Å (5 O), Zn at 2.29 Å (4 O)", "from_the_defect_Å": 2.83, "in_the_perfect_film": "Ga at 1.83 Å (4 O), Zn at 2.05 Å (4 O), Zn at 2.08 Å (5 O), In at 2.25 Å (6 O)", "moved_from_there_Å": 0.04, "initial-state_shift_in_r²SCAN_eV": 0.63, "of_which_the_change_from_the_perfect_film_eV": 0.47, "shift_with_the_hole_eV": {"r²SCAN": 0.73, "LAK": 0.73, "HSE06": 0.78}}, {"line": "In 3d of atom 29", "is": "the most changed metal within 4 Å", "neighbours": "O at 2.12, 2.13, 2.15, 2.16 and 2.20 Å; nearest metal Zn at 3.05 Å", "from_the_defect_Å": 2.19, "in_the_perfect_film": "O at 2.11, 2.15, 2.16, 2.17, 2.25 and 2.29 Å; nearest metal Zn at 2.95 Å", "moved_from_there_Å": 0.12, "initial-state_shift_in_r²SCAN_eV": 0.61, "of_which_the_change_from_the_perfect_film_eV": 0.69, "shift_with_the_hole_eV": {"r²SCAN": 0.52, "LAK": 0.52, "HSE06": 0.58}}], "other_atoms_within_4_Å": {"columns": "the atom (and its neighbours), its distance from the defect in Å, its initial-state shift in r²SCAN, and the change in that from the perfect film, in eV", "rows": ["Zn 42 (4 O) 2.62 0.49 0.45", "O 74 (InZn2, was InZn3) 2.73 -0.26 -0.23", "O 139 (InGaZn) 2.79 -0.18 -0.02", "O 109 (GaZn2) 2.79 0.03 0.24", "Zn 68 (4 O) 2.80 0.55 0.22", "O 116 (InZn3) 2.89 0.40 0.41", "Ga 31 (4 O) 2.91 0.01 0.18", "Zn 46 (3 O, was 4 O) 2.97 0.48 0.49", "O 151 (InGaZn2) 3.15 -0.04 -0.04", "O 130 (In3Zn) 3.18 0.35 0.22", "O 120 (InGaZn2) 3.29 0.23 0.15", "O 89 (InZn3) 3.38 0.17 0.19", "O 141 (In2Zn2) 3.48 -0.01 0.04", "Zn 52 (4 O) 3.52 -0.01 -0.01", "Zn 36 (5 O) 3.70 0.14 0.18", "O 110 (InZn3) 3.89 0.23 -0.20"]}, "initial-state_shifts_in_r²SCAN_of_the_cell's_89_O": {"mean_change_from_the_perfect_film_of_the_11_within_4_Å_eV": 0.11, "greatest_eV": {"here": 0.68, "at_the_same_sites_in_the_perfect_film": 0.75}, "number_over_+0.8_eV": {"here": 0, "at_the_same_sites_in_the_perfect_film": 0}}, "rough_addition_to_the_shifts_beside_the_defect_if_it_were_alone,_with_no_background_or_free_carriers,_as_a_point_charge_in_the_film's_calculated_static_permittivity_eV": 0.39, "mean_seconds_for_one_hole_on_16_vCPUs,_with_the_last_two_starting_from_r²SCAN's_orbitals": {"the start in PBEsol": 267, "r²SCAN": 422, "LAK": 503, "HSE06": 2876}, "run_times": ["r²SCAN ground state, with core levels and field gradients, in VASP, 2 runs (161 to 162 atoms): 599 to 799 s each on 16 vCPUs (AMD EPYC).", "single points with a core hole in r²SCAN, then LAK, then HSE06, in VASP, 2 runs (161 atoms): 3,544 to 4,598 s each on 16 vCPUs (AMD EPYC).", "LAK ground state, with core levels and field gradients, in VASP (161 atoms): 672 s on 16 vCPUs (Intel Xeon).", "HSE06 ground state, with core levels and field gradients, in VASP (161 atoms): 2,753 s on 16 vCPUs (AMD EPYC)."]}